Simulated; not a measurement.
{"formula": "Ba2MgIn2Bi4", "space_group": "C2/m", "property": "Bader charges", "method": {"name": "r²SCAN+rVV10, with Bader's analysis of the density", "program": "our DFT code", "known_error": "In our tests on over 100 crystals, our DFT code's and VASP's mean charges of an element differed by 0.01 e in the median, and by about 0.3 e at most, in perchlorates, where our DFT code's match a calculation with all the electrons."}, "notes": ["Sites are numbered by element in the order of the structure's list, and are given only where an element's atoms differ by 0.05 e or more.", "A Bader charge is not an oxidation state: in a salt it's usually smaller, and in an alloy it also counts how the atoms share the space.", "Our own script averages the atoms' charges, and gives any maximum of the density on a bond between two like atoms of a non-metal or metalloid to those atoms.", "Electrons between the atoms, as in an electride, count as an atom's unless the density has a maximum there.", "The values leave out spin–orbit coupling."], "values": {"mean_charges_e": {"Ba": 1.26, "Mg": 1.44, "In": 0.13, "Bi": -1.06}, "charges_of_unlike_sites_e": {"Bi1": -0.99, "Bi2": -1.12}, "mean_basin_volumes_Å3": {"Ba": 29.5, "Mg": 9.6, "In": 26.2, "Bi": 44.8}}, "structure": {"cell": {"a": 17.129, "b": 5.218, "c": 7.186, "beta": 110.75}, "sites": [["Ba", "4i", 0.1325, 0, 0.6167], ["Mg", "2a", 0, 0, 0], ["In", "4i", 0.3356, 0, 0.0021], ["Bi", "4i", 0.2014, 0, 0.2081], ["Bi", "4i", 0.4886, 0, 0.7321]], "relaxed_in": "r²SCAN+rVV10", "starting_structure": "a calculated one from the Alexandria database"}, "ground_state": {"method": "r²SCAN+rVV10", "program": "our DFT code", "energy_above_hull_meV_per_atom": 45, "magnetic_order": "none"}, "run_times": {"this_property": ["Our DFT code, r²SCAN+rVV10 single point with Bader charges (9 atoms, 320 k-points): 18 s on 16 vCPUs (AMD EPYC)."]}}